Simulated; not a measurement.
{"formula": "CaSc2Au4Al", "space_group": "R-3m", "property": "orbital make-up of the electronic states", "method": {"name": "r²SCAN, with Löwdin's projections of the states", "program": "our DFT code", "known_error": "In our tests on 61 crystals, our DFT code and VASP agreed within 0.05 eV on a centre and 1 point on a share nine times in ten, but another choice of orbitals often changes a share by 10 to 60% of itself, and typically moves a centre by 0.1 eV, or by 0.3 for an early metal's d and 0.7 for a metal's p."}, "notes": ["Our DFT code projects the states on free atoms' orbitals, made orthogonal by Löwdin's method, and our own script averages over energy, so counts and shares are approximate.", "A shell's centre is the mean energy of the middle 80% of its filled states, over all its element's atoms, and its marks are the means around their 10% and 90% points. Its count includes its share of the bonds, so a formally empty shell has one too.", "Energies are from the Fermi level, and states are counted down to −12 eV, or −17 for Sc 3d and Al 3p. A shell may have gaps between its marks, so its centre is a mean and needn't be a level. Weight in a distant band can pull a mark far out, and the centre too.", "Densities of states are of both spins, and are converged to about 5%, except beside narrow peaks and in dips. Those at the Fermi level are averaged over about 0.1 eV, so beside a steep edge they take in its tail.", "The rest of the states lies in shells that aren't named, such as most elements' outer s, or in no orbital, as between the atoms. Most metals' empty p shells aren't projected on, so their neighbours' counts and shares take in part of that weight.", "The empty d shell of Ca is projected on for the shares, and not for the counts.", "The d shells of Ca and Sc are wide enough to take in part of the neighbours' states, so their weight in the filled states and at the Fermi level can be too high.", "These states are calculated without spin–orbit coupling, which would split Au 5d."], "values": {"filled_shells": {"Sc 3d": {"electrons_per_atom": 2.0, "centre_eV": -2.42, "lower_mark_eV": -6.1, "upper_mark_eV": -0.3}, "Au 5d": {"electrons_per_atom": 9.6, "centre_eV": -5.2, "lower_mark_eV": -6.1, "upper_mark_eV": -4.0}, "Al 3p": {"electrons_per_atom": 2.7, "centre_eV": -3.64, "lower_mark_eV": -6.9, "upper_mark_eV": -0.5}}, "states_at_the_fermi_level_per_eV_per_atom": 0.37, "mean_states_per_eV_per_atom_in_ranges_from_the_fermi_level": {"−1.5 to 0 eV": 0.43, "−0.3 to 0 eV": 0.42, "0 to 0.3 eV": 0.32, "0 to 1.5 eV": 0.53}, "shares_at_the_fermi_level_percent": {"Sc 3d": 51, "Al 3p": 12, "Au 5d": 9, "Ca 3d": 7, "the rest": 21}, "states_at_the_fermi_level_per_eV_per_atom_of_its_element": {"Ca 3d": 0.21, "Sc 3d": 0.76, "Au 5d": 0.065, "Al 3p": 0.36}}, "structure": {"cell": {"a": 4.678, "c": 24.953}, "sites": [["Ca", "3a", 0, 0, 0], ["Sc", "6c", 0, 0, 0.2434], ["Au", "6c", 0, 0, 0.1273], ["Au", "6c", 0, 0, 0.3945], ["Al", "3b", 0, 0, 0.5]], "relaxed_in": "r²SCAN", "starting_structure": "a calculated one from the Alexandria database"}, "ground_state": {"method": "r²SCAN", "program": "our DFT code", "energy_above_hull_meV_per_atom": 89, "magnetic_order": "none"}, "notes_on_the_results": {"notes": ["Within 1.5 eV of the Fermi level the density of states, per eV and atom and averaged over about 0.1 eV, is highest (1.23) at the upper end of that range. Within 1.5 eV of the Fermi level it is lowest (0.22) at +0.30 eV."]}, "run_times": {"this_property": ["Our DFT code, r²SCAN single point with density of states, 2 runs (8 atoms, 9×9×9 k-mesh, 17×17×17 k-mesh for the density of states): 19 to 75 s each on 16 vCPUs.", "Of these, the runs added for the analysis of the shells (methods run: r²SCAN) used 5.1 vCPU-minutes.", "Of these, the runs added for the analysis of the Fermi level (methods run: r²SCAN) used 20 vCPU-minutes.", "A calculation may also rest on runs that weren't added for it."]}}